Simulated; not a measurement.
{"formula": "TlSrTeI", "space_group": "R3m", "property": "band gap", "method": {"name": "HSE06, without phonons or spin–orbit coupling, but for the values that name the coupling", "program": "dft", "known_error": "In our tests on ten halides of Tl or Pb, HSE06 without spin–orbit coupling missed the measured gap by 0.3 eV on average, either way."}, "notes": ["The change that spin–orbit coupling makes to the gap is from HSE06 made self-consistent with it.", "In our tests on five halides of Tl or Pb, HSE06's gap with the coupling was 0.4 to 1.0 eV narrower than the measured one.", "Coordinates of k are in the reciprocal axes of the conventional cell."], "values": {"band_gap_eV": 2.95, "gap_type": "direct", "valence_top_at": "zone-boundary point k = (0, 0, 1.5)", "conduction_bottom_at": "zone-boundary point k = (0, 0, 1.5)", "least_direct_gap_eV": 2.95, "band_gap_with_spin_orbit_eV": 2.61, "gap_type_with_spin_orbit": "indirect, but nearly direct", "least_direct_gap_with_spin_orbit_eV": 2.63}, "structure": {"cell": {"a": 4.687, "c": 25.457}, "sites": [["Tl", "3a", 0, 0, 0], ["Sr", "3a", 0, 0, 0.1876], ["Te", "3a", 0, 0, 0.5926], ["I", "3a", 0, 0, 0.7769]], "relaxed_in": "r²SCAN+rVV10", "starting_structure": "a calculated one from the Alexandria database"}, "ground_state": {"method": "r²SCAN+rVV10", "program": "dft", "energy_above_hull_meV_per_atom": 33, "band_gap_eV": 2.64, "band_gap_with_spin_orbit_eV": 2.29, "magnetic_order": "none"}, "run_times": {"this_property": ["HSE06 single point with band energies, 2 runs (4 atoms): 14 s (64 k-points, bands at 2 k-points) and 15 s (36 k-points, bands at 3 k-points) on 16 vCPUs (Intel Xeon).", "HSE06+SOC single point with band energies (4 atoms, 36 k-points, bands at 3 k-points): 1.7 min on 16 vCPUs (Intel Xeon).", "Together these used 35 vCPU-minutes."]}}